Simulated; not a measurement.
{"formula": "ZnP", "space_group": "P-1", "property": "band gap", "method": {"name": "HSE06, without phonons or spin–orbit coupling, but for the values that name the coupling", "program": "dft", "known_error": "In our tests on 27 semiconductors to which it gave under 1 eV, HSE06 missed the measured gap by 0.2 eV on average."}, "notes": ["HSE06's band edges were sought on its k-mesh, at points where the ground state's bands lie at or near their edges, and where its own levels pointed to a narrower gap. So a place that symmetry doesn't fix is usually taken from those bands, and is only rough.", "The change that spin–orbit coupling makes to the gap is from HSE06 made self-consistent with it.", "Coordinates of k are in the reciprocal axes of the conventional cell."], "caution": "Some of these results are doubtful; see the notes after them.", "values": {"band_gap_eV": 0.24, "gap_type": "indirect", "valence_top_at": "zone-boundary point k = (0, 0, 0.5)", "conduction_bottom_at": "near k = (−0.11, 0.08, 0.53)", "least_direct_gap_eV": 0.3, "least_direct_gap_at": "zone-boundary point k = (0, 0, 0.5)", "band_gap_with_spin_orbit_eV": 0.24, "least_direct_gap_with_spin_orbit_eV": 0.3}, "structure": {"cell": {"a": 4.02, "b": 4.031, "c": 5.526, "alpha": 90.75, "beta": 107.4, "gamma": 119.54}, "sites": [["Zn", "2i", 0.0659, 0.2327, 0.2115], ["P", "2i", 0.449, 0.9145, 0.292]], "relaxed_in": "r²SCAN", "starting_structure": "a calculated one from the Alexandria database"}, "ground_state": {"method": "r²SCAN", "program": "dft", "energy_above_hull_meV_per_atom": 79, "band_gap_eV": 0.0, "magnetic_order": "none"}, "notes_on_the_results": {"notes": ["At their nearest, the two edges' k-points lie 0.18 Å⁻¹ apart.", "In so narrow a gap the coupling may have inverted the bands, which this calculation doesn't check.", "The remaining notes are on the crystal's structure and ground state.", "Another structure of this formula, one built by analogy in space group Pbca, lies 37 meV per atom below the crystal.", "The ground state's bands, in r²SCAN, touch or overlap only slightly, and that functional can close a real gap."]}, "run_times": {"this_property": ["HSE06 single point with band energies, 4 runs (4 atoms, 224 k-points): from 11 s (bands at 7 k-points) to 14 s (bands at 4 k-points) on 16 vCPUs (AMD EPYC), summing to 50 s.", "r²SCAN+SOC single point with band energies (4 atoms, 144 k-points, with a search for the band edges over many further k-points): 8 s on 16 vCPUs (AMD EPYC).", "HSE06+SOC single point with band energies, 4 runs (4 atoms, 224 k-points): from 53 s (bands at 8 k-points) to 73 s (bands at 7 k-points) on 16 vCPUs (AMD EPYC), summing to 4.2 min.", "Together these used 82 vCPU-minutes."]}}